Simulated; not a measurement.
{"formula": "CsCuAm2S4", "space_group": "Cmcm", "property": "Bader charges", "method": {"name": "r²SCAN+rVV10, with Bader's analysis of the density", "program": "our DFT code", "known_error": "In our tests on over 100 crystals, our DFT code's and VASP's mean charges of an element differed by 0.01 e in the median, and by about 0.3 e at most, in perchlorates, where our DFT code's match a calculation with all the electrons."}, "notes": ["Sites are numbered by element in the order of the structure's list, and are given only where an element's atoms differ by 0.05 e or more.", "A Bader charge is not an oxidation state: in a salt it's usually smaller, and in an alloy it also counts how the atoms share the space.", "Our own script averages the atoms' charges, and gives any maximum of the density on a bond between two like atoms of a non-metal or metalloid to those atoms.", "Electrons between the atoms, as in an electride, count as an atom's unless the density has a maximum there.", "The values leave out spin–orbit coupling.", "The remaining notes are on the crystal's structure and ground state.", "Nearly all the compounds of Am from which the hull is built are copies of like elements' compounds, so a missing competing phase is likelier than usual.", "A partly filled 5f shell has several states in r²SCAN, and a calculation can end in one that is up to 0.1 eV per atom above the lowest, with another gap and another ranking of the magnetic orders. In our tests against measurement, r²SCAN bound trivalent americium too weakly, by about 0.8 eV for each Am atom, and tetravalent by 0.4. So it can make americium divalent where it really isn't.", "The ground state's moments on americium are the spins alone, without the orbital moments that spin–orbit coupling brings. In trivalent americium, the usual kind, the orbital moment cancels the spin, so americium may really have no moment.", "r²SCAN puts the filled 5f levels of americium too high and the empty ones too low, which can close a gap, and then makes its magnetic order unreliable.", "r²SCAN+rVV10 can give a metal moments that are too large, or that the real one lacks, and can choose the wrong order."], "caution": "The crystal's structure or ground state is in some doubt; see the notes after the results.", "structure": {"cell": {"a": 4.044, "b": 14.165, "c": 13.873}, "sites": [["Cs", "4c", 0, 0.1019, 0.25], ["Cu", "4c", 0, 0.8296, 0.25], ["Am", "8f", 0, 0.3661, 0.057], ["S", "4a", 0, 0, 0], ["S", "4c", 0, 0.4124, 0.25], ["S", "8f", 0, 0.2566, 0.6095]], "relaxed_in": "r²SCAN+rVV10", "starting_structure": "a guess, made by putting other elements into another crystal's structure, with its cell estimated from like compounds, by learned potentials and a fit to DFT's volumes"}, "values": {"mean_charges_e": {"Cs": 0.78, "Cu": 0.52, "Am": 1.68, "S": -1.16}, "charges_of_unlike_sites_e": {"S1": -1.28, "S2": -1.08, "S3": -1.14}, "mean_basin_volumes_Å3": {"Cs": 33.1, "Cu": 13.2, "Am": 20.5, "S": 27.8}}, "ground_state": {"method": "r²SCAN+rVV10", "program": "our DFT code", "energy_above_hull_meV_per_atom": 0, "magnetic_order": "ferromagnetic"}, "notes_on_the_results": {"notes": ["The remaining notes are on the crystal's structure and ground state.", "Spin–orbit coupling takes the ground state's density of states at the Fermi level from 0.61 to 0.80 per eV per atom. So large a change may come from a sharp peak, and is then unreliable."]}, "run_times": {"this_property": ["Our DFT code, r²SCAN+rVV10 single point with Bader charges (16 atoms, 240 k-points, spin-polarised): 94 s on 16 vCPUs (Intel Xeon)."]}}